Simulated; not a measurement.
{"formula": "NaY(CO3)2", "space_group": "C2/c", "property": "Bader charges", "method": {"name": "r²SCAN, with Bader's analysis of the density", "program": "our DFT code", "known_error": "In our tests on over 100 crystals, our DFT code's and VASP's mean charges of an element differed by 0.01 e in the median, and by about 0.3 e at most, in perchlorates, where our DFT code's match a calculation with all the electrons."}, "notes": ["A Bader charge is not an oxidation state: in a salt it's usually smaller, and in an alloy it also counts how the atoms share the space.", "Our own script averages the atoms' charges, and gives any maximum of the density on a bond between two like atoms of a non-metal or metalloid to those atoms.", "The remaining notes are on the crystal's structure and ground state.", "The gap in r²SCAN is typically 20 to 30% too narrow, by our tests."], "structure": {"cell": {"a": 7.419, "b": 10.017, "c": 6.859, "beta": 106.3}, "sites": [["Na", "4e", 0, 0.101, 0.25], ["Y", "4e", 0, 0.5795, 0.25], ["C", "8f", 0.2304, 0.3553, 0.2443], ["O", "8f", 0.0859, 0.3881, 0.0934], ["O", "8f", 0.1991, 0.0524, 0.6291], ["O", "8f", 0.2142, 0.2651, 0.7383]], "relaxed_in": "r²SCAN", "starting_structure": "a calculated one from the Alexandria database"}, "values": {"mean_charges_e": {"Na": 0.91, "Y": 2.34, "C": 2.38, "O": -1.34}, "mean_basin_volumes_Å3": {"Na": 9.4, "Y": 12.0, "C": 3.2, "O": 15.7}}, "ground_state": {"method": "r²SCAN", "program": "our DFT code", "energy_above_hull_meV_per_atom": 8, "magnetic_order": "none"}, "run_times": {"this_property": ["Our DFT code, r²SCAN single point with Bader charges (20 atoms, 180 k-points): 13 s on 16 vCPUs (AMD EPYC)."]}}